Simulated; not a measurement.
{"material": "amorphous Hf₄₅Al₂₆Zr₂₂Ti₇ oxide", "nominal_atomic_percent": {"Al": 9.06, "Hf": 15.68, "O": 65.16, "Ti": 2.44, "Zr": 7.67}, "how_its_cells_were_made": "The learned potential PET-MAD-S 1.6 cooled 6 melts of about 101 atoms (starting temperature 4000 to 4400 K) at 87 to 96 K/ps, with its pressure corrected to DFT's, to 45% of their starting temperature, and then to 300 K in a few ps. VASP, in r²SCAN+rVV10 without spin, then relaxed each glass's atoms and volume at 0 K. Springs kept the hot anions from pairing. So fast a quench leaves more disorder than a real glass has, and the composition may really crystallise or unmix.", "cell": "Number 2 of 6. One cell's values scatter about the glass's.", "atoms_in_the_cell": {"Al": 8, "Hf": 16, "O": 66, "Ti": 3, "Zr": 8}, "structure": {"method": "A learned potential's quench, last relaxed in r²SCAN+rVV10 by our DFT code.", "cubic_cell_side_angstrom": 10.45, "positions_angstrom": {"Al": [[1.13, 3.73, 1.61], [0.62, 8.28, 6.47], [4.72, 2.1, 8.81], [5.08, 6.5, 0.53], [9.46, 6.58, 8.03], [3.1, 4.39, 10.02], [1.31, 6.52, 1.31], [1.26, 10.34, 4.22]], "Hf": [[7.95, 3.75, 7.64], [2.18, 6.95, 4.44], [6.9, 9.64, 3.47], [2.09, 1.1, 0.71], [6.92, 5.79, 3.08], [7.07, 2.75, 4.06], [8.6, 5.24, 0.26], [6.35, 2.81, 0.71], [7.77, 0.67, 9.35], [3.74, 8.85, 2.3], [7.72, 8.25, 0.12], [7.69, 7.49, 5.64], [5.72, 6.09, 8.12], [4.47, 8.6, 6.23], [3.69, 4.28, 2.91], [10.26, 4.76, 4.56]], "O": [[9.56, 4.84, 8.73], [0.05, 5.02, 0.92], [6.44, 7.6, 3.69], [0.55, 10.06, 6.93], [5.65, 1.51, 4.99], [0.4, 6.48, 3.15], [1.13, 2.07, 7.31], [0.83, 8.65, 4.64], [8.47, 5.98, 4.5], [3.81, 2.58, 7.32], [5.09, 8.22, 0.86], [3.08, 9.75, 0.61], [2.54, 4.92, 1.23], [0.76, 0.36, 9.98], [0.3, 8.1, 1.14], [0.7, 7.37, 8.09], [7.85, 0.99, 3.33], [2.48, 9.25, 8.58], [1.35, 4.13, 3.37], [3.78, 8.39, 4.33], [4.68, 10.36, 7.36], [7.97, 1.66, 0.61], [5.12, 10.29, 2.81], [0.83, 6.05, 5.69], [6.0, 4.28, 7.23], [1.98, 4.96, 8.67], [4.15, 5.84, 9.69], [3.31, 1.08, 9.31], [6.3, 9.48, 5.54], [3.84, 5.68, 7.23], [0.15, 1.26, 4.67], [8.12, 0.11, 7.16], [6.61, 6.47, 10.05], [8.57, 8.89, 4.45], [5.12, 5.54, 1.99], [6.42, 1.88, 8.06], [1.74, 3.04, 10.26], [9.16, 2.17, 8.45], [2.51, 7.85, 6.45], [7.35, 3.94, 9.64], [4.59, 3.38, 10.06], [9.11, 7.05, 9.71], [9.06, 3.22, 3.69], [4.48, 7.87, 8.33], [8.24, 6.7, 1.72], [9.32, 7.82, 6.71], [7.5, 4.22, 1.79], [7.81, 5.97, 7.43], [6.57, 9.33, 9.31], [3.56, 5.51, 4.51], [7.79, 2.28, 5.97], [7.97, 9.18, 1.86], [5.65, 1.03, 10.15], [2.43, 0.04, 2.84], [2.63, 7.21, 2.38], [5.82, 7.12, 6.36], [3.54, 3.04, 4.56], [10.35, 10.19, 2.81], [5.47, 2.67, 2.59], [2.74, 0.36, 5.32], [9.04, 9.57, 9.73], [6.08, 4.48, 4.46], [2.03, 7.18, 10.15], [9.81, 3.75, 6.41], [3.03, 2.44, 2.08], [0.37, 2.12, 1.71]], "Ti": [[9.67, 1.46, 2.98], [6.48, 0.75, 6.52], [2.66, 6.89, 8.39]], "Zr": [[0.63, 8.86, 9.72], [2.47, 0.56, 7.39], [9.73, 8.21, 2.91], [4.34, 4.14, 6.08], [4.47, 9.65, 9.54], [9.74, 1.32, 6.57], [3.91, 1.31, 3.69], [0.62, 3.52, 8.55]]}}, "density": {"method": "The volume that VASP's r²SCAN+rVV10 gave after the learned potential's quench.", "known_error": "It was 4% from the measured density (root mean square) in 45 oxide glasses and dense films.", "g_per_cm3": 7.28}, "thermal_conductivity": {"method": "Calculated by the harmonic theory of Allen and Feldman, in r²SCAN+rVV10 without spin, by our plane-wave PAW DFT code. That relaxed the cell's atoms again at its volume, to 0.003 eV/Å, and found its force constants by perturbation theory, at 500 eV and Γ. They were interpolated to 4×4×4 wavevectors, with the long-ranged forces of the Born charges. A mode's diffusivity sums its couplings to the others by the heat flux, and we gave that sum's delta function a Gaussian's standard deviation of 1.3 meV, which is four spacings of the lower half of the modes. The modes have Bose–Einstein statistics, and the structure is frozen at every temperature. Anharmonicity, the long free paths of sound waves, any electrons' heat and a film's interfaces are left out.", "known_error": "It usually reads low, and it failed its check on films. For about 55 bulk oxide glasses at room temperature, it gave a median 0.8 of the measured value, and 0.65 to 1.1 for eight in ten. About a quarter of those were measured as diffusivities, which we multiplied by our own heat capacities. For 19 oxide and nitride films the median was 0.8 too, but that range was 0.5 to 1.6, and it predicted the changes between one laboratory's films no better than assuming none. In–Zn and In–Ga–Zn oxides read 0.45 to 0.75, and no oxide of Hf or Zr could be checked. Other temperatures are nearly unchecked, and the cold values can be much lower still, as Si₃N₄'s was at 100 K.", "cautions": ["Some of these results are doubtful; see the notes after them."], "at_300_k_w_per_m_k": 0.993, "along_x_y_and_z_at_300_k_w_per_m_k": [0.989, 1.03, 0.954], "by_temperature_w_per_m_k": {"100 K": 0.434, "150 K": 0.634, "200 K": 0.792, "250 K": 0.908, "300 K": 0.993, "400 K": 1.1, "500 K": 1.16, "600 K": 1.19}, "notes_on_the_results": {"cautions": ["In this cell, some interpolated modes away from Γ are imaginary, and are left out."]}}, "dielectric_response": {"method": "Perturbation theory in r²SCAN+rVV10 by our DFT code, on a shifted 2×2×2 mesh, with the ions' part from the harmonic modes at Γ. One soft mode can dominate that part in a cell.", "known_error": "These weren't themselves checked against measurements. In 356 oxide cells both constants were a median 2% above those of a method in VASP, whose static constant erred by about 25% against measured oxides. That one was 1.6 to 1.8 times too high for five of nine films with much La or Zr, and only 0.4 to 0.6 of the four highest measured constants, those of Nb₂O₅, SrTa₂O₆, LaLuO₃ and a bismuth borate.", "electronic_dielectric_constant": 4.48, "static_dielectric_constant": 26.5, "mean_born_charges_e": {"Al": 3.13, "Hf": 4.98, "O": -2.44, "Ti": 4.89, "Zr": 5.18}}, "run_times": ["r²SCAN+rVV10 relaxation, perturbation theory with a field and Allen–Feldman sums in our DFT code (101 atoms): 652 s on 16 vCPUs (AMD EPYC)."]}